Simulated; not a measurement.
{"formula": "Ca4AsP2", "space_group": "I-42d", "property": "orbital make-up of the electronic states", "method": {"name": "r²SCAN, with Löwdin's projections of the states", "program": "our DFT code", "known_error": "In our tests on 61 crystals, our DFT code and VASP agreed within 0.05 eV on a centre and 1 point on a share nine times in ten, but another choice of orbitals often changes a share by 10 to 60% of itself, and typically moves a centre by 0.1 eV, or by 0.3 for an early metal's d and 0.7 for a metal's p."}, "notes": ["Our DFT code projects the states on free atoms' orbitals, made orthogonal by Löwdin's method, and our own script averages over energy, so counts and shares are approximate.", "A shell's centre is the mean energy of the middle 80% of its filled states, over all its element's atoms, and its marks are the means around their 10% and 90% points. Its count includes its share of the bonds, so a formally empty shell has one too.", "Energies are from the Fermi level, and states are counted down to −17 eV. A shell may have gaps between its marks, so its centre is a mean and needn't be a level. Weight in a distant band can pull a mark far out, and the centre too.", "Densities of states are of both spins, and are converged to about 5%, except beside narrow peaks and in dips. Those at the Fermi level are averaged over about 0.1 eV, so beside a steep edge they take in its tail.", "The rest of the states lies in shells that aren't named, such as most elements' outer s, or in no orbital, as between the atoms. Most metals' empty p shells aren't projected on, so their neighbours' counts and shares take in part of that weight.", "The empty d shell of Ca is projected on for the shares, and not for the counts.", "The d shell of Ca is wide enough to take in part of the neighbours' states, so its weight at the Fermi level can be too high."], "values": {"filled_shells": {"As 4s": {"electrons_per_atom": 1.8, "centre_eV": -9.4, "lower_mark_eV": -9.7, "upper_mark_eV": -8.5}, "As 4p": {"electrons_per_atom": 4.8, "centre_eV": -1.17, "lower_mark_eV": -2.4, "upper_mark_eV": -0.2}, "P 3p": {"electrons_per_atom": 4.8, "centre_eV": -1.16, "lower_mark_eV": -2.4, "upper_mark_eV": -0.3}}, "states_at_the_fermi_level_per_eV_per_atom": 0.77, "mean_states_per_eV_per_atom_in_ranges_from_the_fermi_level": {"−1.5 to 0 eV": 1.04, "−0.3 to 0 eV": 0.79, "0 to 0.3 eV": 0.4, "0 to 1.5 eV": 0.096}, "shares_at_the_fermi_level_percent": {"P 3p": 47, "As 4p": 29, "Ca 3d": 21, "the rest": 3}, "states_at_the_fermi_level_per_eV_per_atom_of_its_element": {"Ca 3d": 0.28, "As 4s": 0.006, "As 4p": 1.55, "P 3p": 1.28}}, "structure": {"cell": {"a": 8.8, "c": 8.744}, "sites": [["Ca", "16e", 0.0705, 0.1783, 0.3083], ["As", "4a", 0, 0, 0], ["P", "8d", 0.3737, 0.25, 0.125]], "relaxed_in": "r²SCAN", "starting_structure": "a calculated one from the Alexandria database"}, "ground_state": {"method": "r²SCAN", "program": "our DFT code", "energy_above_hull_meV_per_atom": 68, "magnetic_order": "none"}, "notes_on_the_results": {"notes": ["Within 1.5 eV of the Fermi level the density of states, per eV and atom and averaged over about 0.1 eV, is highest (1.49) at −0.40 eV. It stays above half of that from −0.83 to −0.23 eV. Within 1.5 eV of the Fermi level it is lowest (0.000) at the upper end of that range."]}, "run_times": {"this_property": ["Our DFT code, r²SCAN single point with density of states, 2 runs (14 atoms, 6×6×6 k-mesh, 11×11×11 k-mesh for the density of states): 49 to 56 s each on 16 vCPUs (AMD EPYC).", "Of these, the runs added for the analysis of the shells (methods run: r²SCAN) used 13 vCPU-minutes.", "Of these, the runs added for the analysis of the Fermi level (methods run: r²SCAN) used 15 vCPU-minutes.", "A calculation may also rest on runs that weren't added for it."]}}